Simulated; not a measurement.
{"formula": "SrAuAl", "space_group": "P2_13", "property": "Bader charges", "method": {"name": "r²SCAN, with Bader's analysis of the density", "program": "our DFT code", "known_error": "In our tests on over 100 crystals, our DFT code's and VASP's mean charges of an element differed by 0.01 e in the median, and by about 0.3 e at most, in perchlorates, where our DFT code's match a calculation with all the electrons."}, "notes": ["A Bader charge is not an oxidation state: in a salt it's usually smaller, and in an alloy it also counts how the atoms share the space.", "Our own script averages the atoms' charges, and gives any maximum of the density on a bond between two like atoms of a non-metal or metalloid to those atoms.", "Electrons between the atoms, as in an electride, count as an atom's unless the density has a maximum there.", "The values leave out spin–orbit coupling."], "structure": {"cell": {"a": 6.829}, "sites": [["Sr", "4a", 0.1062, 0.1062, 0.1062], ["Au", "4a", 0.8291, 0.8291, 0.8291], ["Al", "4a", 0.4098, 0.4098, 0.4098]], "relaxed_in": "r²SCAN", "starting_structure": "a calculated one from the Alexandria database"}, "values": {"mean_charges_e": {"Sr": 1.39, "Au": -2.66, "Al": 1.27}, "mean_basin_volumes_Å3": {"Sr": 21.5, "Au": 43.0, "Al": 15.0}}, "ground_state": {"method": "r²SCAN", "program": "our DFT code", "energy_above_hull_meV_per_atom": 0, "magnetic_order": "none"}, "run_times": {"this_property": ["Our DFT code, r²SCAN single point with Bader charges (12 atoms, 250 k-points): 27 s on 4 vCPUs (AMD EPYC)."]}}